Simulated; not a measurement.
{"formula": "Er2Be2GeO7", "space_group": "P-42_1m", "property": "a calculation that gave no result", "of": {"calculation": "a search for hops corrected by DFT", "settings": {"ion": "Be", "by": "vacancy", "directions": 1}}, "method": {"name": "a search for hops corrected by DFT, for the crystal as relaxed in r²SCAN", "program": "UPET 0.3.1, and our DFT code"}, "notes": ["The remaining notes are on the crystal's structure and ground state.", "Er is calculated as trivalent, with its 4f electrons held in the core, so their moment and levels are left out. Its PAW file is pslibrary's, regenerated with an added f projector that was set by agreement with VASP.", "The gap in r²SCAN is usually too narrow, but the 4f levels that are left out, above all Pr's and Tb's, can really lie inside a wide gap, and make the real one narrower still."], "structure": {"cell": {"a": 7.332, "c": 4.75}, "sites": [["Er", "4e", 0.1578, 0.6578, 0.4939], ["Be", "4e", 0.3643, 0.8643, 0.0498], ["Ge", "2a", 0, 0, 0], ["O", "2c", 0, 0.5, 0.8104], ["O", "4e", 0.3577, 0.8577, 0.7177], ["O", "8f", 0.0822, 0.1706, 0.78]], "relaxed_in": "r²SCAN", "starting_structure": "a measured one from the Crystallography Open Database"}, "ground_state": {"method": "r²SCAN", "program": "our DFT code", "energy_above_hull_meV_per_atom": 0, "magnetic_order_without_4f_moments": "none"}, "notes_on_the_results": {"notes": ["No barrier is given for Be by vacancies, since DFT didn't settle the saddle in 10 steps from the learned potential's structure. The search ran in the learned potential PET-OMat, in a supercell of 48 atoms that repeats every 8.7 Å, with the crystal's lattice held. The vacancy is made by removing Be²⁺, against a uniform background charge. Energies are counted from the vacancy's lowest form, and the potential's values, in the same supercell, are in brackets. Those values and all of the potential's other figures below come from structures that the potential relaxed and DFT didn't. The hops calculated in r²SCAN are one of 4.06 Å, with its saddle at 4.09 eV (4.15); one of 4.75 Å along c, at 4.21 eV (4.29). DFT's steps broke off before they had settled the saddle at 4.21 eV, so that energy is only the last step's, and is no result. The potential's own energies, on structures that it relaxed and DFT didn't, give 4.15 eV in this supercell. Taken as they stand, DFT's give a path in the ab plane at 4.09 eV. That figure comes from a run that broke down, so it is no result. In the supercell the potential has 4.15 eV for the saddle that limits its own easiest path, and on the same structures, with no atom moved, a second potential, MACE-MPA-0, has 3.99 eV."]}, "run_times": {"this_calculation": ["The learned potential PET-OMat, relaxations and nudged elastic bands for a vacancy's hops, then single points of the smaller cell in MACE-MPA-0 (47 atoms, at least 5 paths, minima and saddles relaxed again with 287 atoms): 68 min on 16 vCPUs (AMD EPYC).", "The learned potential PET-OMat, finite-difference Hessian to precondition DFT's steps, 3 runs (47 atoms): 18 to 21 s each on 4 vCPUs (AMD EPYC), summing to 58 s.", "Our DFT code, r²SCAN single point, 23 runs (47 atoms, 1 k-point, charged cell): 13 to 21 s each on 4 vCPUs (Intel Xeon), summing to 7.0 min.", "Together these used 19 vCPU-hours."]}}